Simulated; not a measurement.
{"formula": "La6Rh2N", "space_group": "P2_1/c", "property": "orbital make-up of the electronic states", "method": {"name": "r²SCAN, with Löwdin's projections of the states", "program": "our DFT code", "known_error": "In our tests on 61 crystals, our DFT code and VASP agreed within 0.05 eV on a centre and 1 point on a share nine times in ten, but another choice of orbitals often changes a share by 10 to 60% of itself, and typically moves a centre by 0.1 eV, or by 0.3 for an early metal's d and 0.7 for a metal's p."}, "notes": ["Our DFT code projects the states on free atoms' orbitals, made orthogonal by Löwdin's method, and our own script averages over energy, so counts and shares are approximate.", "A shell's centre is the mean energy of the middle 80% of its filled states, over all its element's atoms, and its marks are the means around their 10% and 90% points. Its count includes its share of the bonds, so a formally empty shell has one too.", "What a shell has below the lowest energy that is counted, as in the 2s bands of N, O and F, is left out, so its count can be short.", "Energies are from the Fermi level, and states are counted down to −12 eV. A shell may have gaps between its marks, so its centre is a mean and needn't be a level. Weight in a distant band can pull a mark far out, and the centre too.", "Densities of states are of both spins, and are converged to about 5%, except beside narrow peaks and in dips. Those at the Fermi level are averaged over about 0.1 eV, so beside a steep edge they take in its tail.", "The rest of the states lies in shells that aren't named, such as most elements' outer s, or in no orbital, as between the atoms. Most metals' empty p shells aren't projected on, so their neighbours' counts and shares take in part of that weight.", "The d shell of La is wide enough to take in part of the neighbours' states, so its weight in the filled states and at the Fermi level can be too high.", "The f shell of La is empty in the free atom, so its count is mixed in from other states, and its weight in the filled states and at the Fermi level depends much on the projection."], "caution": "The crystal's structure or ground state is in some doubt; see the notes after the results.", "values": {"filled_shells": {"La 5d": {"electrons_per_atom": 2.0, "centre_eV": -1.71, "lower_mark_eV": -3.3, "upper_mark_eV": -0.2}, "La 4f": {"electrons_per_atom": 0.2, "centre_eV": -1.87, "lower_mark_eV": -3.3, "upper_mark_eV": -0.2}, "Rh 4d": {"electrons_per_atom": 8.3, "centre_eV": -2.57, "lower_mark_eV": -3.1, "upper_mark_eV": -2.0}, "N 2p": {"electrons_per_atom": 3.9, "centre_eV": -3.2, "lower_mark_eV": -3.6, "upper_mark_eV": -2.0}}, "states_at_the_fermi_level_per_eV_per_atom": 0.88, "mean_states_per_eV_per_atom_in_ranges_from_the_fermi_level": {"−1.5 to 0 eV": 0.67, "−0.3 to 0 eV": 0.88, "0 to 0.3 eV": 0.85, "0 to 1.5 eV": 1.12}, "shares_at_the_fermi_level_percent": {"La 5d": 70, "Rh 4d": 7, "La 4f": 6, "N 2p": 1, "the rest": 16}, "states_at_the_fermi_level_per_eV_per_atom_of_its_element": {"La 5d": 0.92, "La 4f": 0.081, "Rh 4d": 0.29, "N 2p": 0.11}}, "structure": {"cell": {"a": 6.777, "b": 7.302, "c": 12.038, "beta": 122.42}, "sites": [["La", "4e", 0.1065, 0.1864, 0.4376], ["La", "4e", 0.2524, 0.6593, 0.4355], ["La", "4e", 0.3562, 0.0561, 0.2366], ["Rh", "4e", 0.1961, 0.1064, 0.7418], ["N", "2a", 0, 0, 0]], "relaxed_in": "r²SCAN", "starting_structure": "a calculated one from the Alexandria database"}, "ground_state": {"method": "r²SCAN", "program": "our DFT code", "energy_above_hull_meV_per_atom": 27, "magnetic_order": "ferromagnetic", "kind_of_order_is_decided_in_this_method": false}, "notes_on_the_results": {"notes": ["Within 1.5 eV of the Fermi level the density of states, per eV and atom and averaged over about 0.1 eV, is highest (1.53) at the upper end of that range. Within 1.5 eV of the Fermi level it is lowest (0.016) at the lower end of that range.", "The remaining notes are on the crystal's structure and ground state.", "The magnetic order is undecided, since the lowest states are too close to rank with confidence. DFT often gives a metal weak moments that the real one lacks, so this one's may not be real."]}, "run_times": {"this_property": ["Our DFT code, r²SCAN single point with density of states, 2 runs (18 atoms, 630-point k-mesh for the density of states, spin-polarised): 7.0 min (120 k-points) and 13 min (384 k-points) on 16 vCPUs (AMD EPYC)."]}}